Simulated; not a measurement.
{"formula": "Rb3Pb2NpSe6", "space_group": "C2/m", "property": "electric field gradients and quadrupole couplings", "method": {"name": "r²SCAN+rVV10", "program": "dft", "known_error": "In our tests on 74 crystals, none a known magnet or with a U, 83 quadrupole couplings lay typically 10% from the measured ones, but small ones can be far off, and in four salts with nearly degenerate d orbitals Fe's Mössbauer splittings were mostly 1.6 to 3 times too large."}, "notes": ["The gradients are for atoms at rest. Vzz is the tensor's principal value of largest size. A coupling is the size of eQVzz/h, for the isotope's tabulated quadrupole moment Q (Stone, IAEA, INDC(NDS)-0833, 2021). A site's number counts its element's sites in the structure's order.", "Spin–orbit coupling is left out, which can move the gradients at and beside Pb and Np. In our tests it moved some heavy elements' by next to nothing, and Bi's in Bi₂Se₃ by over half.", "We haven't compared a gradient at Pb with measurement, so the known error doesn't cover it.", "The gradients are those of the magnetic state, whose order, uneven filling of the orbitals or slight distortion can give a site a gradient or an asymmetry that the structure's symmetry forbids. Where it makes a site's atoms differ, the largest is given. An NQR line leaves out the hyperfine field of that order, which would split it.", "The remaining notes are on the crystal's structure and ground state.", "A partly filled 5f shell has several states in r²SCAN, and a calculation can end in one that is up to 0.1 eV per atom above the lowest, with another gap and another ranking of the magnetic orders.", "The ground state's moments on neptunium are the spins alone, without the orbital moments that spin–orbit coupling brings. The real moments on neptunium, and their order, may be quite different, or they may vanish.", "r²SCAN+rVV10 can give a metal moments that are too large, or that the real one lacks, and can choose the wrong order."], "caution": "Some of these results are doubtful; see the notes after them.", "values": {"sites": {"Rb1": {"Vzz_1e21_V_per_m2": -5.19, "asymmetry": 0.03, "Vzz_axis": "at 38° to its shortest bond (to Se)", "isotope": "87Rb", "quadrupole_coupling_size_MHz": 16.8, "highest_NQR_line_MHz": 8.38}, "Rb2": {"Vzz_1e21_V_per_m2": -4.59, "asymmetry": 0.11, "Vzz_axis": "at 38° to its shortest bond (to Se)", "isotope": "87Rb", "quadrupole_coupling_size_MHz": 14.8, "highest_NQR_line_MHz": 7.43}, "Pb": {"Vzz_1e21_V_per_m2": -1.0, "asymmetry": 0.78}, "Np": {"Vzz_1e21_V_per_m2": null}, "Se1": {"Vzz_1e21_V_per_m2": -9.11, "asymmetry": 0.31}, "Se2": {"Vzz_1e21_V_per_m2": -8.91, "asymmetry": 0.53}}}, "structure": {"cell": {"a": 7.52, "b": 13.012, "c": 8.216, "beta": 107.68}, "sites": [["Rb", "2a", 0, 0, 0], ["Rb", "4g", 0, 0.3246, 0], ["Pb", "4h", 0, 0.1654, 0.5], ["Np", "2d", 0, 0.5, 0.5], ["Se", "4i", 0.2579, 0, 0.7041], ["Se", "8j", 0.2223, 0.3442, 0.7006]], "relaxed_in": "r²SCAN+rVV10", "starting_structure": "a calculated one from the Alexandria database"}, "ground_state": {"method": "r²SCAN+rVV10", "program": "dft", "energy_above_hull_meV_per_atom": 0, "magnetic_order": "ferromagnetic", "kind_of_order_is_decided_in_this_method": false}, "notes_on_the_results": {"notes": ["In 10²¹ V/m², Vzz comes out as +2.21 (asymmetry 0.68) at Np. That isn't given as a value, since the f shell may be partly filled, and this calculation can't be relied on for which of its orbitals are filled.", "At Pb, Se1 and Se2, a coarser mesh of k-points may change the gradient by up to a quarter, or by 0.04 × 10²¹ V/m² where it is small.", "The remaining notes are on the crystal's structure and ground state.", "The magnetic order is undecided, since the lowest states are too close to rank with confidence.", "The ground state's Fermi level lies about 0.5 eV below a gap of about 0.6 eV, with 1 hole between them for every 12 atoms. r²SCAN puts the filled 5f levels of neptunium too high and the empty ones too low, which can close a gap, and then makes its magnetic order unreliable."]}, "run_times": {"this_property": ["r²SCAN+rVV10 single point with electric field gradients, with its SCF unconverged (24 atoms, 280 k-points, spin-polarised): 22 min on 32 vCPUs (Intel Xeon).", "r²SCAN+rVV10 single point with electric field gradients, with its SCF unconverged (24 atoms, 120 k-points, spin-polarised): 21 min on 16 vCPUs (Intel Xeon).", "r²SCAN+rVV10 single point with electric field gradients (24 atoms, 280 k-points, spin-polarised): 11 min on 32 vCPUs (Intel Xeon).", "r²SCAN+rVV10 single point with electric field gradients (24 atoms, 120 k-points, spin-polarised): 7.8 min on 16 vCPUs (Intel Xeon).", "Together these used 25 vCPU-hours."]}}